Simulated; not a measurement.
{"formula": "AcNiF6", "space_group": "C2/m", "property": "a calculation that gave no result", "of": {"calculation": "magnetocrystalline anisotropy", "settings": {"functional": "r2SCAN", "self-consistent": false}}, "method": {"name": "magnetocrystalline anisotropy, for the crystal as relaxed in r²SCAN+U (U = 2.4 eV on Ni)", "program": "dft"}, "notes": ["The remaining notes are on the crystal's structure and ground state.", "In our tests on five chlorides and bromides, the gap in r²SCAN with a U was up to 1.5 eV too narrow. We have tested no fluoride, whose gap may be several eV too narrow.", "r²SCAN+U can choose the wrong magnetic order, or give one to a crystal that really has none.", "With a U, an order of the d orbitals can distort a crystal far more than it really does."], "caution": "The crystal's structure or ground state is in some doubt; see the notes after the results.", "structure": {"cell": {"a": 5.969, "b": 7.012, "c": 4.939, "beta": 102.94}, "sites": [["Ni", "2a", 0, 0, 0], ["Ac", "2d", 0, 0.5, 0.5], ["F", "4i", 0.2841, 0, 0.9457], ["F", "8j", 0.1084, 0.1817, 0.2872]], "relaxed_in": "r²SCAN+U (U = 2.4 eV on Ni)", "starting_structure": "a calculated one from the Open Quantum Materials Database"}, "ground_state": {"method": "r²SCAN+U", "program": "dft", "energy_above_hull_meV_per_atom": 0, "magnetic_order": "ferromagnetic", "kind_of_order_is_decided_in_this_method": false}, "notes_on_the_results": {"notes": ["The anisotropy is not settled, since second variation couldn't be solved, and self-consistent runs alone aren't made for an order of so low a symmetry. The finest k-mesh has 180 points, with a smearing of 0.05 eV.", "The remaining notes are on the crystal's structure and ground state.", "The crystal's relaxation began in space group R-3m with 8 atoms in the primitive cell, and didn't keep that symmetry.", "The magnetic order is undecided, since the lowest states are too close to rank with confidence."]}, "run_times": {"this_calculation": ["r²SCAN single point with force-theorem magnetic anisotropy, stopped by an error (8 atoms, 180 k-points, spin-polarised): 33 s on 16 vCPUs (Intel Xeon).", "r²SCAN single point (8 atoms, 180 k-points, spin-polarised): 90 s on 4 vCPUs (Intel Xeon).", "pymatgen, Ewald sums of magnetic dipoles: 1 s on 4 vCPUs (AMD EPYC).", "Together these used 15 vCPU-minutes."]}}